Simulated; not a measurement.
{"formula": "CdIBr", "space_group": "P3m1", "property": "effective masses", "method": {"name": "r²SCAN+rVV10 without spin–orbit coupling or phonons, as the bare bands' conductivity masses, averaged over each edge's carriers at 300 K", "program": "The DFT code and BoltzTraP2 26.3.1", "known_error": "In our tests against HSE06 with spin–orbit coupling, r²SCAN's mean masses were 8% off for the electrons of 12 semiconductors and 13% off for the holes of nine, which were mostly too light."}, "notes": ["A carrier's mass is the harmonic mean over directions.", "The distance to the next band is the least at one k-point, among the states within 0.1 eV of the edge.", "Spin–orbit coupling on its heavy atoms can change the masses markedly.", "Spin–orbit coupling splits a degenerate valence top, and can make the holes' density-of-states mass lighter.", "The remaining notes are on the crystal's structure and ground state.", "The gap of a halide in r²SCAN+rVV10 is typically 25 to 35% too narrow, by our tests.", "With spin–orbit coupling a gap in r²SCAN+rVV10 is usually too narrow, so it needn't be nearer the real one than the gap without."], "values": {"electron_mass_mₑ": 0.28, "electron_masses_by_direction_mₑ": {"in the ab plane": 0.27, "along c": 0.29}, "electron_density_of_states_mass_mₑ": 0.27, "effective_density_of_conduction_states_at_300_K_per_cm3": 3.5e+18, "conduction_bottom_at": "Γ", "distance_to_the_next_conduction_band_eV": 2.43, "hole_mass_mₑ": 1.3, "hole_masses_by_direction_mₑ": {"in the ab plane": 0.87, "along c": 17}, "hole_density_of_states_mass_mₑ": 3.7, "effective_density_of_valence_states_at_300_K_per_cm3": 1.8e+20, "valence_top_at": "A", "distance_to_the_next_valence_band_eV": 0.0}, "structure": {"cell": {"a": 4.128, "c": 6.564}, "sites": [["Cd", "1a", 0, 0, 0], ["I", "1b", "1/3", "2/3", 0.2672], ["Br", "1c", "2/3", "1/3", 0.7687]], "relaxed_in": "r²SCAN+rVV10", "starting_structure": "a calculated one from the Alexandria database"}, "ground_state": {"method": "r²SCAN+rVV10", "program": "dft", "energy_above_hull_meV_per_atom": 16, "magnetic_order": "none"}, "notes_on_the_results": {"notes": ["Two bands meet at the valence top, to within 5 meV.", "The remaining notes are on the crystal's structure and ground state.", "Another structure of this formula, one from Alexandria in space group P2_1/m, lies 8 meV per atom below the crystal."]}, "run_times": {"this_property": ["r²SCAN+rVV10 single point with band energies, 5 runs (3 atoms, 144 k-points): from 5 s (bands at 80 k-points) to 17 s (bands at 320 k-points) on 4 vCPUs, summing to 53 s.", "BoltzTraP2, band interpolation and Boltzmann transport (3 atoms, 3 bands, 422 irreducible k-points): 9 s on 4 vCPUs (Intel Xeon).", "Together these used 4.1 vCPU-minutes."]}}